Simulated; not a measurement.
{"formula": "Sr3TiVO7", "space_group": "I4mm", "property": "quasiparticle band gap", "method": {"name": "G₀W₀ from r²SCAN, without phonons or spin–orbit coupling", "program": "VASP 6.6.1", "known_error": "In our tests on 16 magnetic insulators of 3d metals, G₀W₀ from r²SCAN missed the measured gap, mostly an optical one, by 0.35 eV on average and by 1.1 at worst, and was usually too narrow, but in one more, which r²SCAN leaves nearly without a gap, it was 2.3 eV too narrow."}, "notes": ["The remaining notes are on the crystal's structure and ground state.", "r²SCAN+U can choose the wrong magnetic order, or give one to a crystal that really has none.", "A U can give moments to a compound with one d electron that really has none, as it does the metal SrVO₃, and VO₂, whose ions really pair."], "caution": "The crystal's structure or ground state is in some doubt; see the notes after the results.", "structure": {"cell": {"a": 3.911, "c": 20.034}, "sites": [["Sr", "2a", 0, 0, 0], ["Sr", "2a", 0, 0, 0.1766], ["Sr", "2a", 0, 0, 0.365], ["Ti", "2a", 0, 0, 0.7778], ["V", "2a", 0, 0, 0.5828], ["O", "2a", 0, 0, 0.4893], ["O", "2a", 0, 0, 0.6779], ["O", "2a", 0, 0, 0.8747], ["O", "4b", 0, 0.5, 0.0844], ["O", "4b", 0, 0.5, 0.276]], "relaxed_in": "r²SCAN+U (U = 1.4 eV on Ti and 1 eV on V)", "starting_structure": "a calculated one, made by putting other elements into a structure from the Materials Project or the Crystallography Open Database and relaxing it with the learned potential PET-OMat"}, "values": {"band_gap_eV": null}, "ground_state": {"method": "r²SCAN+U", "program": "our DFT code", "energy_above_hull_meV_per_atom": 4, "band_gap_eV": 0.7, "magnetic_order": "antiferromagnetic", "kind_of_order_is_decided_in_this_method": false}, "notes_on_the_results": {"notes": ["G₀W₀ gives no result, since VASP's run in r²SCAN ended with no gap, and so would screen the crystal as a metal.", "The remaining notes are on the crystal's structure and ground state.", "The magnetic order is undecided, since a last start reached a state below the one that is given, and no other orders were tried there.", "Relaxed from bonds that are long and short in turn from ion to ion, which the starting structure's symmetry forbids, the crystal reaches a state with parallel spins that lies 23 meV per V below the state that is given, with a gap of about 0.6 eV. That shifts atoms by up to 0.06 Å, and the gain includes any tilts or other moves that come with it. So it would distort, and the values are the undistorted crystal's."]}, "run_times": {"this_property": ["VASP, ground state for G₀W₀, unfinished (24 atoms, 4 k-points): 7.6 min on 16 vCPUs (AMD EPYC)."]}}